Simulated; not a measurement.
{"material": "amorphous SiO₂/largely crystalline HfO₂ with an oxide layer of 50% Ge and 50% La", "family": "dipole layers between amorphous silica and largely crystalline hafnia", "design": {"dopant": "Ge", "codopant": "La", "share": 50}, "added_cations_1e14_per_cm2": {"Ge": 3.63, "La": 3.63}, "method": "Learned potentials made this structure. NEP89 quenched the two films, and PET-MAD relaxed them, and then, with every mass set to 25 u, melted the middle of the stack at 5000 K, held it at 3200 K for 4.5 ps, cooled it to 1400 K in 9 ps and then to 100 K, and relaxed it. r²SCAN at 500 eV (PAW, Γ point, dipole correction) then relaxed it for up to 12 steps, towards 0.12 eV/Å. Atoms tagged 0 stayed where the potentials put them, and those tagged 2 moved as one body. The undoped stacks' and crystalline oxides' values were calculated beforehand in the DFT code, with the same PAW files. A threshold shift is the vacuum step of a blank, which is the same stack with a layer of HfO₂, less this stack's.", "check_against_measurements": "This method missed its check: for six elements, differences between mean shifts were 0.32 V off, where 0.25 was allowed and predicting no change gives 0.44. That supports a large change's direction, and not its size. The other quantities are unchecked. No measured shift was compared for Ge.", "limits": "There is no silicon channel, gate metal or fixed charge, and the layer was put at the interface by hand. The potentials have no explicit long-range electrostatics. PET-MAD's energies favour large dipoles more than r²SCAN's do, so it probably exaggerates differences between layers. The slab's free faces can set its gap. The melt's height is fixed by an assumed volume for each oxide, which the added thickness mostly repeats.", "note": "This is one small glass. Its step scatters from glass to glass by 0.6 to 1.2 V, depending on the layer, so only the mean of many is a prediction. A state's shares are as the DFT code divides it among the atoms, and another division would give other shares.", "zero_of_the_shifts": "The blank only adds HfO₂ to HfO₂, which should shift nothing, yet its vacuum step lies 0.26 ± 0.05 V from that of the stack with no layer, for an unknown cause. So the zero of these shifts is unsure by about that much, and those from the blank were mostly more negative than the measured ones.", "threshold_shift_of_all_cells_V": {"mean": -0.325, "standard_error": 0.071, "cells": 128, "mean_from_the_stack_with_no_layer": -0.06}, "r2SCAN": {"vacuum_step_hafnia_less_silica_eV": -1.701, "slab_gap_eV": 3.444, "highest_filled_state_shares": {"Si": 0.01, "O": 0.95, "Hf": 0.01, "Ge": 0.02, "La": 0.01}, "lowest_empty_state_shares": {"Si": 0.0, "O": 0.39, "Hf": 0.61, "Ge": 0.0, "La": 0.0}, "threshold_shift_V": 0.074, "largest_force_left_eV_per_angstrom": 0.083, "dopants": {"Ge": {"effective_coordination_number": 4.3, "oxygen_bond_angstrom": 1.789, "share_of_its_oxygens_on_Si": 0.19, "share_of_its_oxygens_on_Hf": 0.56}, "La": {"effective_coordination_number": 5.28, "oxygen_bond_angstrom": 2.427, "share_of_its_oxygens_on_Si": 0.5, "share_of_its_oxygens_on_Hf": 0.35}}, "Si_O_Si_bridges": 43, "oxygens_on_one_Si": 10, "O_O_bonds": 0}, "structure_from_the_learned_potentials": {"cell_angstrom": [10.5, 10.5, 29.0], "elements": "Si Si O O Si O O Si O Si Si Si O O O O Si Si O O O O Si O O O O O Si O Si O O O O O Si O Si O Si O O O O O O O O O Si O Si Si Si Si O Si O O O O O Si Si O O O O O O Si O O O O O O Hf O O O O O Hf O O Hf O Hf O O Hf O O O Hf Hf O Hf Hf O O Hf O O O O Hf Hf O Hf Hf Hf O O O O Hf O O O O O O O Hf O Hf Hf O O Hf O O O O Hf Hf Hf O Hf O O O Ge La La O Ge O O O O O O O O Ge O La O O La Ge O", "tags": "1001111011100101110100101010010110101001110001111110100011100001001110101122122121122222211111211212222112122221212111122211111121222121212111221111111111111111111111", "positions_angstrom": [[5.607, 5.939, 11.323], [10.06, 7.42, 6.144], [2.42, 7.739, 7.283], [3.403, 8.136, 9.673], [8.824, 0.895, 11.83], [0.757, 3.668, 9.238], [4.092, 6.491, 11.544], [6.4, 3.985, 6.691], [3.486, 2.091, 12.202], [0.044, 3.167, 12.589], [8.849, 6.369, 14.317], [7.18, 6.887, 5.838], [9.618, 8.591, 7.196], [5.002, 0.789, 10.468], [2.889, 2.609, 8.207], [0.452, 9.433, 9.507], [1.71, 4.533, 10.239], [7.012, 4.459, 9.464], [6.654, 5.325, 5.748], [1.7, 6.166, 10.373], [2.307, 5.9, 5.487], [6.117, 7.909, 5.108], [2.806, 7.243, 10.896], [0.992, 3.598, 6.681], [3.342, 4.175, 10.017], [8.722, 7.001, 5.279], [9.307, 7.481, 10.374], [6.251, 1.048, 8.255], [8.091, 9.01, 7.561], [5.708, 4.827, 12.481], [3.432, 8.661, 8.133], [2.27, 0.629, 10.411], [1.058, 3.002, 13.92], [0.709, 1.144, 8.128], [5.743, 5.463, 9.731], [4.889, 4.062, 7.26], [8.336, 6.499, 11.224], [2.571, 5.163, 7.962], [4.986, 8.916, 5.733], [1.775, 9.637, 14.286], [1.533, 0.073, 9.088], [9.315, 9.867, 11.51], [0.806, 8.001, 5.24], [0.138, 6.085, 6.905], [6.625, 2.439, 6.11], [9.15, 3.741, 13.071], [7.677, 1.139, 10.686], [8.222, 5.081, 10.359], [1.162, 4.068, 11.717], [6.318, 3.064, 9.894], [2.903, 9.012, 13.311], [2.778, 10.134, 8.126], [9.475, 9.067, 10.117], [1.266, 2.675, 8.016], [3.678, 4.028, 8.327], [6.469, 0.862, 6.63], [2.21, 8.0, 12.209], [3.618, 0.782, 11.341], [8.931, 6.373, 12.688], [7.447, 4.266, 7.89], [7.717, 10.283, 6.574], [4.834, 8.659, 7.339], [3.55, 8.438, 5.046], [6.332, 1.447, 9.841], [1.484, 5.181, 6.736], [7.299, 7.582, 7.324], [5.585, 8.143, 16.614], [8.23, 9.456, 9.105], [10.176, 1.839, 11.693], [5.354, 0.035, 5.705], [3.725, 10.027, 12.367], [2.321, 7.546, 5.668], [1.92, 1.648, 16.13], [7.892, 2.644, 18.42], [3.697, 4.342, 23.903], [6.142, 7.836, 23.951], [7.715, 0.796, 20.273], [6.462, 6.084, 22.138], [7.579, 0.836, 22.418], [0.026, 10.011, 16.728], [3.741, 6.081, 21.942], [7.887, 9.569, 18.121], [2.508, 7.74, 20.24], [8.996, 9.584, 21.942], [7.58, 4.335, 22.424], [8.95, 7.836, 23.899], [3.696, 0.837, 23.894], [2.331, 7.833, 22.42], [6.138, 0.831, 23.943], [4.538, 2.22, 16.491], [5.417, 9.867, 18.803], [6.432, 1.349, 16.41], [9.086, 9.669, 19.812], [2.853, 5.602, 14.871], [8.944, 0.838, 23.895], [5.158, 1.985, 18.623], [1.382, 7.538, 18.44], [10.244, 6.084, 23.528], [10.245, 8.057, 19.495], [2.331, 4.335, 22.425], [4.996, 9.582, 23.522], [6.461, 2.586, 22.136], [1.216, 9.584, 22.14], [6.685, 4.414, 18.612], [0.394, 3.192, 19.013], [6.141, 4.331, 23.954], [9.479, 2.286, 15.754], [8.99, 2.589, 21.942], [4.993, 6.082, 23.53], [2.328, 0.836, 22.423], [3.74, 2.592, 21.944], [9.118, 6.244, 19.811], [7.582, 7.834, 22.424], [3.76, 2.681, 19.829], [1.212, 6.083, 22.133], [2.539, 9.242, 18.088], [10.275, 0.679, 19.789], [7.779, 7.874, 20.275], [9.324, 2.43, 19.834], [8.948, 4.342, 23.9], [3.744, 9.582, 21.938], [1.211, 2.584, 22.133], [2.958, 0.838, 20.247], [5.907, 3.948, 16.859], [3.034, 3.237, 18.018], [8.177, 4.4, 20.264], [1.834, 10.116, 16.228], [7.562, 5.503, 14.885], [10.243, 9.583, 23.529], [4.015, 6.009, 19.8], [0.892, 7.832, 23.95], [0.887, 0.836, 23.952], [4.993, 2.584, 23.529], [2.692, 5.903, 18.229], [0.891, 4.332, 23.95], [2.534, 4.37, 20.269], [3.7, 7.835, 23.892], [3.704, 9.485, 19.763], [10.242, 2.585, 23.527], [6.392, 7.956, 18.541], [5.189, 4.288, 20.009], [6.793, 0.861, 18.301], [6.467, 9.583, 22.13], [8.99, 6.086, 21.942], [5.002, 7.79, 20.018], [1.284, 5.875, 15.548], [7.563, 3.074, 14.502], [5.228, 5.874, 15.691], [10.306, 5.661, 14.69], [1.583, 4.358, 18.436], [4.049, 0.158, 16.065], [6.799, 7.054, 11.394], [8.816, 7.855, 14.889], [4.014, 8.345, 14.37], [0.327, 5.721, 18.864], [7.818, 6.161, 18.317], [8.274, 1.038, 13.326], [4.65, 3.216, 14.842], [5.108, 9.382, 15.385], [1.05, 4.312, 16.564], [3.482, 4.063, 12.99], [1.229, 7.369, 16.454], [6.482, 9.851, 14.552], [8.668, 10.017, 15.225], [0.626, 2.73, 15.63], [5.375, 6.115, 18.214]]}, "structure_after_r2SCAN": {"cell_angstrom": [10.5, 10.5, 29.0], "elements": "Si Si O O Si O O Si O Si Si Si O O O O Si Si O O O O Si O O O O O Si O Si O O O O O Si O Si O Si O O O O O O O O O Si O Si Si Si Si O Si O O O O O Si Si O O O O O O Si O O O O O O Hf O O O O O Hf O O Hf O Hf O O Hf O O O Hf Hf O Hf Hf O O Hf O O O O Hf Hf O Hf Hf Hf O O O O Hf O O O O O O O Hf O Hf Hf O O Hf O O O O Hf Hf Hf O Hf O O O Ge La La O Ge O O O O O O O O Ge O La O O La Ge O", "tags": "1001111011100101110100101010010110101001110001111110100011100001001110101122122121122222211111211212222112122221212111122211111121222121212111221111111111111111111111", "positions_angstrom": [[5.671, 6.009, 11.297], [10.06, 7.42, 6.144], [2.42, 7.739, 7.283], [3.425, 8.146, 9.662], [8.91, 0.877, 11.754], [0.755, 3.677, 9.22], [4.137, 6.506, 11.478], [6.4, 3.985, 6.691], [3.558, 1.939, 12.251], [0.136, 3.116, 12.484], [9.034, 6.311, 14.209], [7.18, 6.887, 5.838], [9.618, 8.591, 7.196], [5.055, 0.766, 10.441], [2.889, 2.609, 8.207], [0.481, 9.424, 9.474], [1.725, 4.553, 10.186], [7.034, 4.451, 9.464], [6.654, 5.325, 5.748], [1.723, 6.174, 10.308], [2.307, 5.9, 5.487], [6.117, 7.909, 5.108], [2.828, 7.23, 10.858], [0.992, 3.598, 6.681], [3.365, 4.178, 10.002], [8.722, 7.001, 5.279], [9.357, 7.456, 10.256], [6.251, 1.048, 8.255], [8.091, 9.01, 7.561], [5.786, 4.946, 12.499], [3.432, 8.661, 8.133], [2.305, 0.62, 10.398], [1.168, 2.896, 13.778], [0.709, 1.144, 8.128], [5.779, 5.466, 9.727], [4.889, 4.062, 7.26], [8.397, 6.506, 11.148], [2.571, 5.163, 7.962], [4.986, 8.916, 5.733], [1.867, 9.654, 14.149], [1.546, 0.08, 9.083], [9.353, 9.83, 11.467], [0.806, 8.001, 5.24], [0.138, 6.085, 6.905], [6.625, 2.439, 6.11], [9.252, 3.723, 12.936], [7.742, 1.15, 10.644], [8.258, 5.067, 10.336], [1.235, 4.063, 11.66], [6.337, 3.062, 9.912], [2.971, 8.944, 13.214], [2.778, 10.134, 8.126], [9.508, 9.047, 10.063], [1.266, 2.675, 8.016], [3.678, 4.028, 8.327], [6.469, 0.862, 6.63], [2.199, 7.934, 12.177], [3.676, 0.697, 11.302], [9.043, 6.426, 12.589], [7.447, 4.266, 7.89], [7.717, 10.283, 6.574], [4.834, 8.659, 7.339], [3.55, 8.438, 5.046], [6.377, 1.441, 9.831], [1.484, 5.181, 6.736], [7.299, 7.582, 7.324], [5.772, 8.084, 16.381], [8.24, 9.468, 9.096], [10.267, 1.802, 11.563], [5.354, 0.035, 5.705], [3.827, 9.873, 12.22], [2.321, 7.546, 5.668], [2.147, 1.636, 15.981], [8.155, 2.609, 18.134], [4.046, 4.306, 23.59], [6.492, 7.801, 23.637], [8.031, 0.749, 19.958], [6.811, 6.049, 21.825], [7.928, 0.801, 22.105], [0.279, 9.936, 16.662], [4.09, 6.046, 21.629], [8.163, 9.536, 17.778], [2.836, 7.693, 19.946], [9.345, 9.548, 21.628], [7.929, 4.3, 22.111], [9.299, 7.801, 23.586], [4.045, 0.802, 23.58], [2.68, 7.798, 22.107], [6.486, 0.796, 23.63], [4.727, 2.174, 16.253], [5.73, 9.824, 18.535], [6.668, 1.271, 16.11], [9.411, 9.645, 19.447], [3.012, 5.558, 14.588], [9.293, 0.803, 23.582], [5.414, 1.89, 18.342], [1.681, 7.505, 18.163], [10.593, 6.049, 23.214], [10.56, 8.019, 19.224], [2.68, 4.3, 22.111], [5.345, 9.547, 23.209], [6.81, 2.551, 21.823], [1.565, 9.55, 21.827], [6.995, 4.397, 18.316], [0.705, 3.149, 18.735], [6.49, 4.296, 23.641], [9.685, 2.218, 15.68], [9.339, 2.554, 21.629], [5.342, 6.047, 23.217], [2.676, 0.801, 22.11], [4.09, 2.557, 21.63], [9.422, 6.226, 19.504], [7.931, 7.798, 22.111], [4.06, 2.637, 19.532], [1.561, 6.048, 21.82], [2.855, 9.183, 17.808], [10.581, 0.662, 19.513], [8.096, 7.859, 19.965], [9.617, 2.397, 19.52], [9.297, 4.306, 23.587], [4.093, 9.546, 21.624], [1.56, 2.549, 21.82], [3.262, 0.791, 19.954], [6.171, 3.868, 16.608], [3.343, 3.221, 17.723], [8.482, 4.375, 19.963], [2.058, 10.125, 16.073], [7.743, 5.458, 14.757], [10.592, 9.548, 23.216], [4.334, 5.97, 19.491], [1.242, 7.797, 23.637], [1.236, 0.801, 23.638], [5.342, 2.549, 23.216], [3.001, 5.874, 17.919], [1.24, 4.297, 23.637], [2.841, 4.339, 19.963], [4.049, 7.8, 23.579], [4.022, 9.442, 19.466], [10.591, 2.55, 23.214], [6.693, 7.917, 18.234], [5.494, 4.232, 19.705], [7.069, 0.829, 17.994], [6.816, 9.548, 21.817], [9.339, 6.051, 21.628], [5.318, 7.744, 19.722], [1.468, 5.824, 15.305], [7.716, 3.023, 14.427], [5.41, 5.81, 15.407], [10.485, 5.555, 14.481], [1.886, 4.334, 18.175], [4.28, 0.13, 15.804], [6.875, 7.104, 11.327], [9.075, 7.747, 14.898], [4.089, 8.285, 14.26], [0.654, 5.686, 18.642], [8.143, 6.131, 18.006], [8.431, 1.018, 13.271], [4.823, 3.219, 14.651], [5.304, 9.314, 15.143], [1.287, 4.283, 16.351], [3.585, 3.995, 12.805], [1.429, 7.307, 16.204], [6.704, 9.615, 14.273], [8.887, 9.91, 15.083], [0.814, 2.684, 15.499], [5.695, 6.063, 17.939]]}, "run_times": ["melt and quench of 2 cells with the learned potential PET-MAD, 64 runs (166 atoms): 2,904 to 7,029 s each on 4 vCPUs (AMD EPYC, Intel Xeon).", "r²SCAN relaxation, 128 runs (166 atoms): 100 to 1,535 s each on 16 vCPUs (AMD EPYC, Intel Xeon).", "HSE06 single point, 4 runs (166 atoms): 404 to 807 s each on 16 vCPUs (AMD EPYC, Intel Xeon)."]}